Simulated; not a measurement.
{"formula": "ZrMo2O8", "space_group": "P-31c", "property": "relaxed structure and formation energy", "method": {"name": "r²SCAN+rVV10", "program": "dft", "known_error": "On layered crystals in our tests, it missed measured formation enthalpies by 0.08 eV per atom and volumes by 1.9% on average. Its competing phases and elements may have used one too. Put on one zero, their energies agreed within 0.13 meV per atom in nine of ten, but about one magnetic run in fifty ended in another state."}, "notes": ["The hull is built from a list of measured and predicted phases of these elements, in the same method. Most of those were relaxed by a learned potential and then loosely by DFT, which in a few left the potential's cell as it was.", "In our tests the cohesive energies of 22 transition metals missed by 0.4 eV per atom on average, and a compound carries its elements' errors in proportion.", "A label such as Zr1 counts that element's sites, in the structure's order.", "A real form can lie above another if it is made at high pressure or temperature. DFT can also misrank two forms, as r²SCAN puts rutile above anatase, and hcp Co above bcc.", "In a wide-gap oxide of Ti, V, Nb, Ta, Mo or W, the gap in r²SCAN+rVV10 is typically 0 to 15% below the measured edge of absorption, by our tests."], "structure": {"cell": {"a": 10.121, "c": 11.394}, "sites": [["Zr", "2b", 0, 0, 0], ["Zr", "4f", "1/3", "2/3", 0.03], ["Mo", "12i", 0.0168, 0.343, 0.6534], ["O", "12i", 0.0049, 0.1699, 0.1054], ["O", "12i", 0.052, 0.3647, 0.8007], ["O", "12i", 0.1623, 0.4956, 0.1314], ["O", "12i", 0.1611, 0.5001, 0.5723]], "relaxed_in": "r²SCAN+rVV10", "before_relaxation": {"source": "a calculated one from the Materials Project", "space_group": "P-31c", "cell": {"a": 10.359, "c": 12.076}, "sites": [["Zr", "2b", 0, 0, 0], ["Zr", "4f", "1/3", "2/3", 0.0147], ["Mo", "12i", 0.0082, 0.3376, 0.6465], ["O", "12i", 0.0138, 0.1755, 0.0972], ["O", "12i", 0.0263, 0.3459, 0.7894], ["O", "12i", 0.1592, 0.5035, 0.1117], ["O", "12i", 0.1706, 0.4953, 0.5849]]}}, "values": {"formation_energy_eV_per_atom": -2.537, "energy_above_hull_meV_per_atom": 29, "cohesive_energy_eV_per_atom": 6.24, "band_gap_eV": 3.49, "gap_is_direct": false, "least_direct_gap_eV": 3.58, "density_g_per_cm3": 4.05, "volume_Å3_per_atom": 15.31, "magnetic_order": "none", "dimensions_of_bonding": 2, "is_polar": false, "nearest_neighbours_Å": {"Mo–O": 1.71, "Zr–O": 2.07}, "neighbours": {"Zr1 and Zr2": "6 O at 2.07 to 2.08 Å [ZrO₆ octahedron]", "Mo": "4 O (1 at 1.71, 1 at 1.78 and 2 at 1.79 Å) [MoO₄ tetrahedron]", "O1, O3 and O4": "1 Mo at 1.78 to 1.79 Å and 1 Zr at 2.07 to 2.08 Å (Mo–O–Zr 154 to 174°)", "O2": "1 Mo at 1.71 Å"}, "shortest_distances_of_other_pairs_Å": {"Zr–Mo": 3.77, "Mo–Mo": 3.83}, "lowest_mixture_of_other_formulas": [{"formula": "MoO3", "space_group": "P2_1/c", "share_of_atoms": 0.727, "formation_energy_eV_per_atom": -2.094}, {"formula": "ZrO2", "space_group": "P2_1/c", "share_of_atoms": 0.273, "formation_energy_eV_per_atom": -3.802, "structure_is_from": "the Materials Project"}], "energy_above_that_mixture_meV_per_atom": 23}, "measured": ["Measured on ZrMo2O8 (monoclinic, C2/c): density 4.771 g/cm³ (powder, X-ray density, X-ray diffraction).", "Measured on Zr(MoO4)2 (phase not stated): density 3.9 g/cm³.", "Measured on ZrMo2O8 (C2/c): volume 13.00 Å³/atom (diffraction)."], "notes_on_the_results": {"notes": ["DFT reaches this structure both by itself and after a learned potential has taken the relaxation's first steps. No distortion of lower symmetry was looked for, except any that an order of spins or orbitals brings, so the crystal may be unstable against one.", "Through its 6 O, each Zr shares corners with 6 Mo. Through its 4 O, Mo shares corners with 3 Zr.", "The strongest bonds, judged by their lengths, form layers, and the shortest contact between those is O–O at 2.88 Å.", "The formation energy is relative to ω-Zr (lower in r²SCAN+rVV10 than its usual form), bcc Mo and O₂ molecules.", "The crystal lies 29 meV per atom above another structure of this formula, a measured one (COD 1540280) in space group C2/c. That structure has a formation energy of −2.566 eV per atom and 12.9 Å³ per atom, and is listed with 22 atoms in its primitive cell. On its own mesh of k-points, that structure's gap is 3.3 eV in r²SCAN+rVV10.", "The MoO₃ in the mixture lies 24 meV per atom below a measured form, which is in space group Pnma (COD 9014987).", "The relaxed crystal is itself among the listed phases, one from the Materials Project, and the Materials Project or the COD lists a sample in its space group.", "No moments survive from a start with parallel spins.", "The band gap is indirect, from a point near k = (0.65, −0.33, 0.12) to Γ. The least direct gap lies at Γ. Here k is in the reciprocal axes of the conventional cell."]}, "run_times": {"relaxation_and_ground_state": ["The learned potential PET-MAD, first guess at the structure, which DFT may not use (66 atoms): 17 s on 4 vCPUs (AMD EPYC).", "r²SCAN+rVV10 single point, 2 runs (66 atoms, 12 k-points, spin-polarised): 34 to 67 s each on 4 vCPUs.", "r²SCAN+rVV10 relaxation, 3 runs (66 atoms): from 15 s (2×2×2 k-mesh, 4 steps) to 27 s (4×4×4 k-mesh, 2 steps) on 16 vCPUs (AMD EPYC), summing to 67 s.", "r²SCAN+rVV10 relaxation (66 atoms, 2×2×2 k-mesh, 7 steps): 5 s on one H100 GPU.", "r²SCAN+rVV10 single point with band energies (66 atoms, 12 k-points, bands at 13 k-points): 21 s on 16 vCPUs (Intel Xeon).", "r²SCAN+rVV10 single point with band energies (66 atoms, 12 k-points, bands at 10 k-points): 93 s on 4 vCPUs (Intel Xeon Platinum 8488C).", "Together these used 38 vCPU-minutes and 5 s of an H100."]}}